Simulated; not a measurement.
{"formula": "Cd5OS4", "space_group": "I-4m2", "property": "infrared spectrum", "method": {"name": "r²SCAN, from the harmonic vibrations at Γ and the Born charges", "program": "dft", "known_error": "In our tests of r²SCAN on 200 measured infrared and Raman lines of 41 crystals, half of the frequencies were within 1.6% and nine in ten within 7%, soft ones worst, but no intensity was compared with a measurement."}, "notes": ["By symmetry, the optical modes are 4A1, seen in Raman spectra alone; and 5B2 + 9E, seen in both Raman and infrared spectra.", "Only a few kinds of bond are examined in naming a mode's motion, so it may also stretch others.", "The lines are at their harmonic, transverse frequencies. Stability away from Γ wasn't calculated. Intensities are areas, averaged over directions and for a mole of the formula as it's written. A relative one has the largest as 100, and is null where symmetry forbids the line. Brackets give the direction of the field that is absorbed. Only the main shares of the kinetic energy are given.", "The remaining notes are on the crystal's structure and ground state.", "The gap of an oxide of Zn, Cd, In or tetravalent Sn in r²SCAN is often half the real one."], "values": {"infrared_active_lines": 14, "strongest_line_cm-1": 233, "its_intensity_km_per_mol": 1551, "total_intensity_km_per_mol": 3560, "highest_polar_longitudinal_frequency_cm-1": 395, "lines": [{"frequency_cm-1": 38, "symmetry": "E (⊥ c)", "relative_intensity": 0, "raman_active": true, "kinetic_energy": "Cd 85%"}, {"frequency_cm-1": 42, "symmetry": "E (⊥ c)", "relative_intensity": 0, "raman_active": true, "kinetic_energy": "Cd 84%, S 15%"}, {"frequency_cm-1": 50, "symmetry": "E (⊥ c)", "relative_intensity": 0, "raman_active": true, "kinetic_energy": "Cd 87%"}, {"frequency_cm-1": 79, "symmetry": "A1", "relative_intensity": null, "raman_active": true, "kinetic_energy": "Cd 85%, S 15%"}, {"frequency_cm-1": 81, "symmetry": "E (⊥ c)", "relative_intensity": 0, "raman_active": true, "kinetic_energy": "Cd 89%"}, {"frequency_cm-1": 87, "symmetry": "B2 (∥ c)", "relative_intensity": 0, "raman_active": true, "kinetic_energy": "Cd 86%"}, {"frequency_cm-1": 131, "symmetry": "A1", "relative_intensity": null, "raman_active": true, "kinetic_energy": "Cd 97%"}, {"frequency_cm-1": 143, "symmetry": "B2 (∥ c)", "relative_intensity": 0, "raman_active": true, "kinetic_energy": "Cd 97%"}, {"frequency_cm-1": 231, "symmetry": "B2 (∥ c)", "relative_intensity": 67, "raman_active": true, "kinetic_energy": "S 72%, Cd 21%"}, {"frequency_cm-1": 233, "symmetry": "E (⊥ c)", "relative_intensity": 100, "raman_active": true, "kinetic_energy": "S 78%, Cd 21%"}, {"frequency_cm-1": 247, "symmetry": "E (⊥ c)", "relative_intensity": 0, "raman_active": true, "kinetic_energy": "S 83%, Cd 17%"}, {"frequency_cm-1": 259, "symmetry": "E (⊥ c)", "relative_intensity": 10, "raman_active": true, "kinetic_energy": "S 83%, Cd 15%"}, {"frequency_cm-1": 269, "symmetry": "E (⊥ c)", "relative_intensity": 2, "raman_active": true, "kinetic_energy": "S 86%"}, {"frequency_cm-1": 293, "symmetry": "A1", "relative_intensity": null, "raman_active": true, "kinetic_energy": "S 96%"}, {"frequency_cm-1": 297, "symmetry": "B2 (∥ c)", "relative_intensity": 0, "raman_active": true, "kinetic_energy": "S 90%"}, {"frequency_cm-1": 298, "symmetry": "A1", "relative_intensity": null, "raman_active": true, "kinetic_energy": "S 85%, Cd 15%"}, {"frequency_cm-1": 343, "symmetry": "B2 (∥ c)", "relative_intensity": 4, "raman_active": true, "kinetic_energy": "O 85%", "motion": "stretches Cd–O"}, {"frequency_cm-1": 368, "symmetry": "E (⊥ c)", "relative_intensity": 46, "raman_active": true, "kinetic_energy": "O 89%", "motion": "stretches Cd–O"}]}, "structure": {"cell": {"a": 4.093, "c": 27.639}, "sites": [["Cd", "2a", 0, 0, 0], ["Cd", "4e", 0, 0, 0.2165], ["Cd", "4e", 0, 0, 0.3913], ["O", "2c", 0, 0.5, 0.25], ["S", "4f", 0, 0.5, 0.0543], ["S", "4f", 0, 0.5, 0.6627]], "relaxed_in": "r²SCAN", "starting_structure": "a calculated one, made by putting other elements into a structure from the Materials Project or the Crystallography Open Database and relaxing it with the learned potential PET-OMat"}, "ground_state": {"method": "r²SCAN", "program": "dft", "energy_above_hull_meV_per_atom": 48, "magnetic_order": "none"}, "notes_on_the_results": {"notes": ["The Born charges, as means over directions and each element's atoms, are 2.24 for Cd, −2.51 for O and −2.18 for S."]}, "run_times": {"this_property": ["r²SCAN DFPT Γ-point phonons, permittivity and Born charges with their ground state (10 atoms, 128 k-points, further k-points of its own for the field's response): 92 s on 16 vCPUs (AMD EPYC)."]}}